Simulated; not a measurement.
{"formula": "C22H12Br4FeO2S16", "space_group": "P1", "property": "electric field gradients and quadrupole couplings", "method": {"name": "r²SCAN+rVV10", "program": "dft", "known_error": "In our tests on 74 crystals, none a known magnet or with a U, 83 quadrupole couplings lay typically 10% from the measured ones, but small ones can be far off, and in four salts with nearly degenerate d orbitals Fe's Mössbauer splittings were mostly 1.6 to 3 times too large."}, "notes": ["The gradients are for atoms at rest. Vzz is the tensor's principal value of largest size. A coupling is the size of eQVzz/h, for the isotope's tabulated quadrupole moment Q (Stone, IAEA, INDC(NDS)-0833, 2021). A site's number counts its element's sites in the structure's order.", "The gradients are those of the magnetic state, whose order, uneven filling of the orbitals or slight distortion can give a site a gradient or an asymmetry that the structure's symmetry forbids. Where it makes a site's atoms differ, the largest is given. An NQR line leaves out the hyperfine field of that order, which would split it.", "Our tests had no ²H. Where water or a CH₃, NH₃ or NH₄ group turns, a measured coupling is an average, and can be far smaller.", "The remaining notes are on the crystal's structure and ground state.", "Without a U, r²SCAN+rVV10 can turn an insulating salt or complex with moments into a metal.", "r²SCAN+rVV10 can give a metal moments that are too large, or that the real one lacks, and can choose the wrong order."], "caution": "Some of these results are doubtful; see the notes after them.", "values": {"sites": {"Fe": {"Vzz_1e21_V_per_m2": -0.46, "asymmetry": 0.19}, "H1": {"Vzz_1e21_V_per_m2": 2.8, "asymmetry": 0.06, "isotope": "2H", "quadrupole_coupling_size_MHz": 0.193, "highest_NQR_line_MHz": 0.148}, "H2": {"Vzz_1e21_V_per_m2": 2.79, "asymmetry": 0.06, "isotope": "2H", "quadrupole_coupling_size_MHz": 0.193, "highest_NQR_line_MHz": 0.148}, "H3": {"Vzz_1e21_V_per_m2": 2.7, "asymmetry": 0.04, "isotope": "2H", "quadrupole_coupling_size_MHz": 0.187, "highest_NQR_line_MHz": 0.142}, "H4": {"Vzz_1e21_V_per_m2": 2.71, "asymmetry": 0.04, "isotope": "2H", "quadrupole_coupling_size_MHz": 0.187, "highest_NQR_line_MHz": 0.142}, "H5": {"Vzz_1e21_V_per_m2": 2.76, "asymmetry": 0.03, "isotope": "2H", "quadrupole_coupling_size_MHz": 0.191, "highest_NQR_line_MHz": 0.145}, "H6": {"Vzz_1e21_V_per_m2": 2.75, "asymmetry": 0.03, "isotope": "2H", "quadrupole_coupling_size_MHz": 0.19, "highest_NQR_line_MHz": 0.144}, "H7": {"Vzz_1e21_V_per_m2": 2.78, "asymmetry": 0.04, "isotope": "2H", "quadrupole_coupling_size_MHz": 0.192, "highest_NQR_line_MHz": 0.146}, "H8": {"Vzz_1e21_V_per_m2": 2.78, "asymmetry": 0.04, "isotope": "2H", "quadrupole_coupling_size_MHz": 0.192, "highest_NQR_line_MHz": 0.146}, "H9": {"Vzz_1e21_V_per_m2": 2.79, "asymmetry": 0.08, "isotope": "2H", "quadrupole_coupling_size_MHz": 0.193, "highest_NQR_line_MHz": 0.148}, "H10": {"Vzz_1e21_V_per_m2": 2.83, "asymmetry": 0.08, "isotope": "2H", "quadrupole_coupling_size_MHz": 0.196, "highest_NQR_line_MHz": 0.151}, "H11": {"Vzz_1e21_V_per_m2": 2.66, "asymmetry": 0.05, "isotope": "2H", "quadrupole_coupling_size_MHz": 0.184, "highest_NQR_line_MHz": 0.14}, "H12": {"Vzz_1e21_V_per_m2": 2.66, "asymmetry": 0.05, "isotope": "2H", "quadrupole_coupling_size_MHz": 0.184, "highest_NQR_line_MHz": 0.14}, "C1": {"Vzz_1e21_V_per_m2": -2.44, "asymmetry": 0.78}, "C2": {"Vzz_1e21_V_per_m2": -2.4, "asymmetry": 0.73}, "C3": {"Vzz_1e21_V_per_m2": 2.18, "asymmetry": 0.35}, "C4": {"Vzz_1e21_V_per_m2": 2.17, "asymmetry": 0.33}, "C5": {"Vzz_1e21_V_per_m2": 1.82, "asymmetry": 0.4}, "C6": {"Vzz_1e21_V_per_m2": 1.81, "asymmetry": 0.37}, "C7": {"Vzz_1e21_V_per_m2": 1.83, "asymmetry": 0.23}, "C8": {"Vzz_1e21_V_per_m2": 1.73, "asymmetry": 0.18}, "C9": {"Vzz_1e21_V_per_m2": 1.67, "asymmetry": 0.2}, "C10": {"Vzz_1e21_V_per_m2": 1.78, "asymmetry": 0.33}, "C11": {"Vzz_1e21_V_per_m2": -1.72, "asymmetry": 0.45}, "C12": {"Vzz_1e21_V_per_m2": -1.68, "asymmetry": 0.44}, "C13": {"Vzz_1e21_V_per_m2": -2.37, "asymmetry": 0.17}, "C14": {"Vzz_1e21_V_per_m2": -2.31, "asymmetry": 0.16}, "C15": {"Vzz_1e21_V_per_m2": 2.86, "asymmetry": 0.47}, "C16": {"Vzz_1e21_V_per_m2": 2.86, "asymmetry": 0.45}, "C17": {"Vzz_1e21_V_per_m2": 1.67, "asymmetry": 0.21}, "C18": {"Vzz_1e21_V_per_m2": 1.73, "asymmetry": 0.23}, "C19": {"Vzz_1e21_V_per_m2": -2.42, "asymmetry": 0.08}, "C20": {"Vzz_1e21_V_per_m2": -2.39, "asymmetry": 0.11}, "C21": {"Vzz_1e21_V_per_m2": 2.85, "asymmetry": 0.5}, "C22": {"Vzz_1e21_V_per_m2": 2.72, "asymmetry": 0.53}, "O1": {"Vzz_1e21_V_per_m2": -12.2, "asymmetry": 0.26, "isotope": "17O", "quadrupole_coupling_size_MHz": 7.54, "highest_NQR_line_MHz": 2.23}, "O2": {"Vzz_1e21_V_per_m2": -12.0, "asymmetry": 0.33, "isotope": "17O", "quadrupole_coupling_size_MHz": 7.44, "highest_NQR_line_MHz": 2.19}, "S1": {"Vzz_1e21_V_per_m2": -20.4, "asymmetry": 0.98, "isotope": "33S", "quadrupole_coupling_size_MHz": 34.3, "highest_NQR_line_MHz": 19.7}, "S2": {"Vzz_1e21_V_per_m2": -20.4, "asymmetry": 0.97, "isotope": "33S", "quadrupole_coupling_size_MHz": 34.2, "highest_NQR_line_MHz": 19.6}, "S3": {"Vzz_1e21_V_per_m2": 18.0, "asymmetry": 0.6, "isotope": "33S", "quadrupole_coupling_size_MHz": 30.2, "highest_NQR_line_MHz": 16.0}, "S4": {"Vzz_1e21_V_per_m2": 18.0, "asymmetry": 0.59, "isotope": "33S", "quadrupole_coupling_size_MHz": 30.3, "highest_NQR_line_MHz": 16.0}, "S5": {"Vzz_1e21_V_per_m2": -24.3, "asymmetry": 0.78, "isotope": "33S", "quadrupole_coupling_size_MHz": 40.7, "highest_NQR_line_MHz": 22.3}, "S6": {"Vzz_1e21_V_per_m2": -23.7, "asymmetry": 0.8, "isotope": "33S", "quadrupole_coupling_size_MHz": 39.8, "highest_NQR_line_MHz": 21.9}, "S7": {"Vzz_1e21_V_per_m2": -19.4, "asymmetry": 0.91, "isotope": "33S", "quadrupole_coupling_size_MHz": 32.5, "highest_NQR_line_MHz": 18.4}, "S8": {"Vzz_1e21_V_per_m2": -19.6, "asymmetry": 0.91, "isotope": "33S", "quadrupole_coupling_size_MHz": 32.9, "highest_NQR_line_MHz": 18.6}, "S9": {"Vzz_1e21_V_per_m2": 19.6, "asymmetry": 0.97, "isotope": "33S", "quadrupole_coupling_size_MHz": 32.9, "highest_NQR_line_MHz": 18.9}, "S10": {"Vzz_1e21_V_per_m2": 19.7, "asymmetry": 0.97, "isotope": "33S", "quadrupole_coupling_size_MHz": 33.0, "highest_NQR_line_MHz": 18.9}, "S11": {"Vzz_1e21_V_per_m2": 17.7, "asymmetry": 0.59, "isotope": "33S", "quadrupole_coupling_size_MHz": 29.8, "highest_NQR_line_MHz": 15.7}, "S12": {"Vzz_1e21_V_per_m2": 17.6, "asymmetry": 0.58, "isotope": "33S", "quadrupole_coupling_size_MHz": 29.6, "highest_NQR_line_MHz": 15.6}, "S13": {"Vzz_1e21_V_per_m2": -24.0, "asymmetry": 0.79, "isotope": "33S", "quadrupole_coupling_size_MHz": 40.2, "highest_NQR_line_MHz": 22.1}, "S14": {"Vzz_1e21_V_per_m2": -24.2, "asymmetry": 0.79, "isotope": "33S", "quadrupole_coupling_size_MHz": 40.7, "highest_NQR_line_MHz": 22.3}, "S15": {"Vzz_1e21_V_per_m2": -17.4, "asymmetry": 0.98, "isotope": "33S", "quadrupole_coupling_size_MHz": 29.2, "highest_NQR_line_MHz": 16.8}, "S16": {"Vzz_1e21_V_per_m2": -17.6, "asymmetry": 0.97, "isotope": "33S", "quadrupole_coupling_size_MHz": 29.6, "highest_NQR_line_MHz": 17.0}, "Br1": {"Vzz_1e21_V_per_m2": 18.1, "asymmetry": 0.11, "Vzz_axis": "along a (towards a neighbouring Fe)", "isotope": "79Br", "quadrupole_coupling_size_MHz": 135, "highest_NQR_line_MHz": 67.7}, "Br2": {"Vzz_1e21_V_per_m2": 19.4, "asymmetry": 0.05, "Vzz_axis": "towards a neighbouring Fe", "isotope": "79Br", "quadrupole_coupling_size_MHz": 145, "highest_NQR_line_MHz": 72.5}, "Br3": {"Vzz_1e21_V_per_m2": 19.3, "asymmetry": 0.07, "Vzz_axis": "towards a neighbouring Fe", "isotope": "79Br", "quadrupole_coupling_size_MHz": 144, "highest_NQR_line_MHz": 72.3}, "Br4": {"Vzz_1e21_V_per_m2": 19.2, "asymmetry": 0.02, "Vzz_axis": "towards a neighbouring Fe", "isotope": "79Br", "quadrupole_coupling_size_MHz": 143, "highest_NQR_line_MHz": 71.7}}}, "structure": {"cell": {"a": 6.696, "b": 7.075, "c": 19.273, "alpha": 82.24, "beta": 87.49, "gamma": 79.89}, "sites": [["Fe", "1a", 0.0093, 0.0007, -0.002], ["H", "1a", 0.2532, 0.0565, 0.1531], ["H", "1a", 0.3079, 0.1428, 0.8473], ["H", "1a", 0.3237, 0.5582, 0.0674], ["H", "1a", 0.3467, 0.6032, 0.9337], ["H", "1a", 0.4002, 0.3406, 0.1241], ["H", "1a", 0.4168, 0.4309, 0.8744], ["H", "1a", 0.5249, 0.7321, 0.1366], ["H", "1a", 0.5541, 0.8265, 0.8628], ["H", "1a", 0.6277, 0.9678, 0.1938], ["H", "1a", 0.6717, 0.0872, 0.7918], ["H", "1a", 0.6794, 0.5377, 0.1009], ["H", "1a", 0.7032, 0.6024, 0.8948], ["C", "1a", 0.0058, 0.0232, 0.4289], ["C", "1a", 0.0135, 0.4305, 0.586], ["C", "1a", 0.1931, 0.454, 0.462], ["C", "1a", 0.2067, 0.8984, 0.5448], ["C", "1a", 0.2257, 0.3639, 0.5959], ["C", "1a", 0.2165, 0.9752, 0.41], ["C", "1a", 0.243, 0.4776, 0.3921], ["C", "1a", 0.2468, 0.5279, 0.2566], ["C", "1a", 0.2714, 0.7359, 0.7463], ["C", "1a", 0.2628, 0.8324, 0.6123], ["C", "1a", 0.2783, 0.9903, 0.3401], ["C", "1a", 0.2991, 0.2918, 0.6624], ["C", "1a", 0.3013, 0.03, 0.207], ["C", "1a", 0.3455, 0.176, 0.7923], ["C", "1a", 0.3707, 0.4979, 0.1206], ["C", "1a", 0.392, 0.5846, 0.8796], ["C", "1a", 0.4448, 0.4834, 0.275], ["C", "1a", 0.4682, 0.7007, 0.7239], ["C", "1a", 0.4944, 0.9816, 0.2279], ["C", "1a", 0.5333, 0.1447, 0.7637], ["C", "1a", 0.5564, 0.5753, 0.1383], ["C", "1a", 0.5808, 0.6716, 0.8596], ["O", "1a", 0.8686, 0.0845, 0.3879], ["O", "1a", 0.8856, 0.4401, 0.6331], ["S", "1a", 0.0671, 0.54, 0.3257], ["S", "1a", 0.0897, 0.8241, 0.6819], ["S", "1a", 0.1131, 0.0517, 0.2708], ["S", "1a", 0.1476, 0.2768, 0.7373], ["S", "1a", 0.1463, 0.5753, 0.173], ["S", "1a", 0.1701, 0.7089, 0.831], ["S", "1a", 0.3853, 0.3763, 0.5229], ["S", "1a", 0.3882, 0.8997, 0.4771], ["S", "1a", 0.4948, 0.4411, 0.3643], ["S", "1a", 0.5133, 0.7431, 0.6334], ["S", "1a", 0.5311, 0.9454, 0.3166], ["S", "1a", 0.5532, 0.2087, 0.6749], ["S", "1a", 0.6624, 0.4643, 0.2218], ["S", "1a", 0.6847, 0.6242, 0.7741], ["S", "1a", 0.9579, 0.9855, 0.5219], ["S", "1a", 0.9479, 0.4988, 0.4952], ["Br", "1a", 0.3623, -0.0038, -0.0009], ["Br", "1a", 0.8587, 0.1347, 0.0967], ["Br", "1a", 0.873, 0.1978, 0.8975], ["Br", "1a", 0.9481, 0.6821, 0.0001]], "relaxed_in": "r²SCAN+rVV10", "starting_structure": "a measured one from the Crystallography Open Database"}, "ground_state": {"method": "r²SCAN+rVV10", "program": "dft", "energy_above_hull_meV_per_atom": 229, "magnetic_order": "ferromagnetic", "kind_of_order_is_decided_in_this_method": false}, "notes_on_the_results": {"notes": ["By Löwdin's projections, Br2's p orbital along the axis of Vzz holds 1.73 electrons, and the two across it 1.90 each on average; Br3's p orbital along the axis of Vzz holds 1.73 electrons, and the two across it 1.90 each on average; Br4's p orbital along the axis of Vzz holds 1.73 electrons, and the two across it 1.89 each on average. These counts move charge from anions to cations, so they compare only between sites with like neighbours, and to about 0.03 electron. In our tests an imbalance of under 0.2 electron followed the gradient poorly.", "At Fe, H1, H2, H3, H4, H5, H6, H7, H8, H9, H10, H11, H12, C1, C2, C3, C4, C5, C6, C7, C8, C9, C10, C11, C12, C13, C14, C15, C16, C17, C18, C19, C20, C21, C22, O1, O2, S1, S2, S3, S4, S5, S6, S7, S8, S9, S10, S11, S12, S13, S14, S15 and S16, a coarser mesh of k-points may change the gradient by up to a quarter, or by 0.04 × 10²¹ V/m² where it is small.", "Where the asymmetry is near 1, Vzz's sign and axis say little.", "The remaining notes are on the crystal's structure and ground state.", "The magnetic order is undecided, since the lowest states are too close to rank with confidence.", "The ground state's Fermi level lies about 0.6 eV above a gap of about 0.4 eV, with 3 electrons between them for every 57 atoms, and about 0.7 eV below a gap of about 0.4 eV, with 6 holes between them for every 57 atoms."]}, "run_times": {"this_property": ["r²SCAN+rVV10 single point with electric field gradients, 2 runs (57 atoms, spin-polarised): 7.4 min (60 k-points) and 12 min (128 k-points) on 16 vCPUs (Intel Xeon).", "r²SCAN+rVV10 single point (57 atoms, 112 k-points, spin-polarised): 15 min on 16 vCPUs (Intel Xeon).", "Together these used 9.1 vCPU-hours."]}}